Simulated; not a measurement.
{"formula": "Zr5CuSb3", "space_group": "P6_3/mcm", "property": "relaxed structure and formation energy", "method": {"name": "r²SCAN", "program": "dft", "known_error": "On compounds other than oxides and halides in our tests, it missed measured formation enthalpies by 0.06 eV per atom and volumes by 1.6% on average. Its competing phases and elements may have used one too. Put on one zero, their energies agreed within 0.13 meV per atom in nine of ten, but about one magnetic run in fifty ended in another state."}, "notes": ["A learned potential took the relaxation's first steps, and DFT finished it. No distortion of lower symmetry was looked for, except any that an order of spins or orbitals brings, so the crystal may be unstable against one.", "The values with spin–orbit coupling rest on a further run, with no atom moved. All the others leave it out.", "The hull is built from a list of measured and predicted phases of these elements, in the same method. Most of those were relaxed by a learned potential and then loosely by DFT, which in a few left the potential's cell as it was.", "In our tests the cohesive energies of 22 transition metals missed by 0.4 eV per atom on average, and a compound carries its elements' errors in proportion.", "The states at the Fermi level are averaged over about 0.1 eV.", "A label such as Zr1 counts that element's sites, in the structure's order.", "The formation energy is relative to ω-Zr (lower in r²SCAN than its usual form), fcc Cu and rhombohedral Sb.", "Our list of phases has no other structure of this formula, so none was compared."], "structure": {"cell": {"a": 8.611, "c": 5.823}, "sites": [["Zr", "4d", "1/3", "2/3", 0], ["Zr", "6g", 0.2627, 0, 0.25], ["Cu", "2b", 0, 0, 0], ["Sb", "6g", 0.6145, 0, 0.25]], "relaxed_in": "r²SCAN", "before_relaxation": {"source": "a calculated one from the Materials Project", "space_group": "P6_3/mcm", "cell": {"a": 8.61, "c": 5.832}, "sites": [["Zr", "4d", "1/3", "2/3", 0], ["Zr", "6g", 0.263, 0, 0.25], ["Cu", "2b", 0, 0, 0], ["Sb", "6g", 0.6147, 0, 0.25]]}}, "values": {"formation_energy_eV_per_atom": -0.776, "energy_above_hull_meV_per_atom": 0, "cohesive_energy_eV_per_atom": 5.22, "band_gap_eV": 0.0, "states_at_fermi_level_per_eV_per_atom": 0.48, "unenhanced_sommerfeld_coefficient_mJ_per_K2_per_mol_of_atoms": 1.12, "density_g_per_cm3": 7.86, "volume_Å3_per_atom": 20.77, "magnetic_order": "none", "formation_energy_with_spin_orbit_eV_per_atom": -0.776, "band_gap_with_spin_orbit_eV": 0.0, "states_at_fermi_level_with_spin_orbit_per_eV_per_atom": 0.48, "dimensions_of_bonding": 3, "is_polar": false, "nearest_neighbours_Å": {"Zr–Cu": 2.69, "Zr–Zr": 2.91, "Zr–Sb": 2.94}, "neighbours": {"Zr1": "8 Zr (2 at 2.91 and 6 at 3.53 Å) and 6 Sb at 3.04 Å", "Zr2": "2 Cu at 2.69 Å, 5 Sb (2 at 2.94, 1 at 3.03 and 2 at 3.10 Å) and 8 Zr (4 at 3.53 and 4 at 3.69 Å)", "Cu": "6 Zr at 2.69 Å and 2 Cu at 2.91 Å", "Sb": "9 Zr at 2.94 to 3.10 Å and 2 Sb at 3.52 Å"}, "shortest_distances_of_other_pairs_Å": {"Cu–Sb": 3.63}, "lowest_mixture_of_other_formulas": [{"formula": "Zr10Sb7", "space_group": "P-31m", "share_of_atoms": 0.602, "formation_energy_eV_per_atom": -0.831, "structure_is_from": "our own calculations"}, {"formula": "Zr2Sb", "space_group": "I4/mmm", "share_of_atoms": 0.257, "formation_energy_eV_per_atom": -0.745, "structure_is_from": "the Materials Project"}, {"formula": "Zr14Cu51", "space_group": "P-6", "share_of_atoms": 0.142, "formation_energy_eV_per_atom": -0.176, "structure_is_from": "the Materials Project"}], "energy_above_that_mixture_meV_per_atom": -60}, "notes_on_the_results": {"notes": ["The relaxed crystal is itself among the listed phases, one from the Materials Project, and the Materials Project or the COD lists a sample in its space group.", "No lower state came from starting with parallel spins."]}, "run_times": {"relaxation_and_ground_state": ["r²SCAN single point, 4 runs (18 atoms): from 20 s (36 k-points, spin-polarised) to 28 s (96 k-points, spin-polarised, light settings) on 4 vCPUs (AMD EPYC), summing to 91 s.", "r²SCAN single point (18 atoms, 324 k-points): 15 s on 16 vCPUs (AMD EPYC).", "r²SCAN relaxation (18 atoms, 175 k-points, 4 steps): 8 s on 16 vCPUs (AMD EPYC).", "r²SCAN single point with band energies (18 atoms, 175 k-points, bands at 78 k-points): 15 s on 16 vCPUs (AMD EPYC).", "r²SCAN single point with density of states (18 atoms, 80 k-points, 640-point k-mesh for the density of states): 12 s on 16 vCPUs (AMD EPYC).", "r²SCAN+SOC single point with density of states (18 atoms, 80 k-points, 640-point k-mesh for the density of states): 43 s on 16 vCPUs (AMD EPYC).", "Together these used 31 vCPU-minutes."]}}